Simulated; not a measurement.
{"formula": "BaNiSc2S4", "space_group": "Cmcm", "property": "relaxed structure and formation energy", "method": {"name": "r²SCAN", "program": "dft", "known_error": "On compounds other than oxides and halides in our tests, it missed measured formation enthalpies by 0.06 eV per atom and volumes by 1.6% on average. Its competing phases and elements may have used any of our builds. Put on one zero, their energies agreed within 0.13 meV per atom in nine of ten, but about one magnetic run in fifty ended in another state."}, "notes": ["A learned potential took the relaxation's first steps, and DFT finished it. No distortion of lower symmetry was looked for, except any that an order of spins or orbitals brings, so the crystal may be unstable against one.", "The hull is built from a list of measured and predicted phases of these elements, in the same method. Most of those were relaxed by a learned potential and then loosely by DFT, which in a few left the potential's cell as it was.", "In our tests the cohesive energies of 22 transition metals missed by 0.4 eV per atom on average, and a compound carries its elements' errors in proportion.", "A label such as S1 counts that element's sites, in the structure's order.", "Our list of phases has no other structure of this formula, so none was compared."], "caution": "Some of these results are doubtful; see the notes after them.", "structure": {"cell": {"a": 3.816, "b": 12.977, "c": 12.98}, "sites": [["Ba", "4c", 0, 0.1059, 0.25], ["Ni", "4c", 0, 0.8375, 0.25], ["Sc", "8f", 0, 0.3639, 0.0664], ["S", "4a", 0, 0, 0], ["S", "4c", 0, 0.4277, 0.25], ["S", "8f", 0, 0.2629, 0.6093]], "relaxed_in": "r²SCAN", "before_relaxation": {"source": "a calculated one from the Alexandria database", "space_group": "Cmcm", "cell": {"a": 3.835, "b": 13.035, "c": 13.042}, "sites": [["Ba", "4c", 0, 0.1075, 0.25], ["Ni", "4c", 0, 0.8387, 0.25], ["Sc", "8f", 0, 0.3646, 0.0669], ["S", "4a", 0, 0, 0], ["S", "4c", 0, 0.429, 0.25], ["S", "8f", 0, 0.2622, 0.6086]]}}, "values": {"formation_energy_eV_per_atom": -1.96, "energy_above_hull_meV_per_atom": 65, "cohesive_energy_eV_per_atom": 5.28, "band_gap_eV": 0.14, "gap_is_direct": false, "least_direct_gap_eV": 0.22, "density_g_per_cm3": 4.28, "volume_Å3_per_atom": 20.09, "magnetic_order": "none", "dimensions_of_bonding": 3, "is_polar": false, "nearest_neighbours_Å": {"Ni–S": 2.24, "Sc–S": 2.52, "Ba–S": 3.0}, "neighbours": {"Ba": "8 S (2 at 3.00, 4 at 3.14 and 2 at 3.52 Å) and 3 Ni (1 at 3.48 and 2 at 3.56 Å) [1 more S at 4.18 Å]", "Ni": "4 S at 2.24 Å and 4 Sc at 3.07 Å [NiS₄ tetrahedron, angles 108 to 117°]", "Sc": "6 S at 2.52 to 2.74 Å and 2 Ni at 3.07 Å [ScS₆ octahedron, angles 82 to 95°]", "S1": "4 Sc at 2.74 Å and 2 Ba at 3.52 Å", "S2": "2 Ni at 2.24 Å (117° apart), 2 Sc at 2.52 Å and 2 Ba at 3.00 Å", "S3": "1 Ni at 2.24 Å, 3 Sc (2 at 2.58 and 1 at 2.63 Å) and 2 Ba at 3.14 Å"}, "shortest_distances_of_other_pairs_Å": {"Ba–Ba": 3.82, "Ni–Ni": 3.82, "Sc–Sc": 3.82}, "lowest_mixture_of_other_formulas": [{"formula": "BaSc2S4", "space_group": "Pnma", "share_of_atoms": 0.875, "formation_energy_eV_per_atom": -2.314, "structure_is_by_analogy": true}, {"formula": "Ni", "share_of_atoms": 0.125}], "energy_above_that_mixture_meV_per_atom": 65}, "notes_on_the_results": {"notes": ["With a gap as narrow as this crystal's, r²SCAN can put the wrong valley lowest, as it does in Ge.", "Through its 8 S, Ba shares faces with 2 Ba, edges with 3 Ni and 10 Sc, and corners with 2 Ba, 2 Ni and 4 Sc. Through its 4 S, Ni shares edges with 3 Ba and 4 Sc, and corners with 2 Ba, 2 Ni (Ni–S–Ni 117°) and 2 Sc. Through its 6 S, Sc shares edges with 5 Ba, 2 Ni and 5 Sc, and corners with 2 Ba, 1 Ni and 3 Sc (Sc–S–Sc 142 to 180°).", "The formation energy is relative to bcc Ba, ferromagnetic fcc Ni, hcp Sc (ferromagnetic in r²SCAN, unlike the real metal; the moments lower that metal by about 40 meV per Sc atom) and orthorhombic S₈.", "No lower state came from starting with parallel spins.", "The band gap is indirect, from Γ to a point near k = (0, 1, 0.28). The least direct gap lies at a point near k = (0, 0.51, 0). Here k is in the reciprocal axes of the conventional cell.", "In r²SCAN, a gap as narrow as this crystal's is often half the real one, or less."]}, "run_times": {"relaxation_and_ground_state": ["The learned potential PET-OMat, first guess at the structure, which DFT may not use (16 atoms): 9 s on 4 vCPUs (AMD EPYC).", "r²SCAN single point, 6 runs (16 atoms): from 12 s (48 k-points, light settings) to 26 s (160 k-points) on 4 vCPUs (AMD EPYC), summing to 2.1 min.", "r²SCAN relaxation (16 atoms, 80 k-points, 5 steps): 10 s on 16 vCPUs (AMD EPYC).", "r²SCAN single point with band energies, 2 runs (16 atoms, 80 k-points): 9 s (bands at 27 k-points) and 20 s (bands at 119 k-points) on 16 vCPUs (AMD EPYC).", "r²SCAN single point with band energies (16 atoms, 80 k-points, bands at 21 k-points): 24 s on 4 vCPUs (AMD EPYC).", "Together these used 21 vCPU-minutes."]}}